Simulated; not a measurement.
{"film": "amorphous In–Ga–Zn oxide (In:Ga:Zn = 1:1:2)", "defect": "one added H", "method": "Plane-wave PAW DFT in VASP 6.6.1, with the potentials In_d, Ga_d_GW, Zn, O and H, at 450 eV, in a periodic amorphous cell of about 72 metal atoms, made self-consistent at the one k-point (¼, ¼, ¼). Each run begins with a rough one in PBEsol, which in a charged cell gives a BRMIX warning, as it starts from neutral atoms. Every run is a single point at a structure that r²SCAN relaxed in our DFT code, in a cell that a learned potential had quenched. A defect's structure is a minimum from a search about one site. It needn't be the lowest there, nor its charge the stable one. The cell has one defect for about 100 O, and a uniform background cancels any charge. Its O are matched to the perfect film's by the least movement, which also names any vacant site, and a distance from the defect is from the nearest of that site and its H. r²SCAN and LAK are meta-GGAs, and HSE06 is a screened hybrid. A shift is a core electron's binding energy, as XPS sees it, less its element's mean in the perfect cell. An initial-state shift has no hole, and is that of the depth of r²SCAN's 1s level, for the metals too. A shift with the hole comes from the cost in total energy of taking an electron from one atom's O 1s, In 3d, Ga 2p or Zn 2p shell and out of the cell, while the valence electrons relax, without spin, and the atoms and the other core electrons are held. That cost less the 1s level's depth is set against its mean over eight O, or two atoms of that metal, drawn at random from the perfect cell, and the difference is added to the initial-state shift. A defect's cell is aligned with the perfect one on the levels of the half of the atoms that lie furthest from the defect. The atoms described are any hydroxyl's O, the nearest metal to any H on metal and, where electrons are trapped, the nearby metal or pair of metals whose spheres gain most s electrons in r²SCAN. Beside an H, those must also match the metals that hold the electrons in our DFT code. If that leaves no O or no metal, the most changed one is added, which is that within 4 Å whose 1s level the defect moves most, up or down. In, Ga and Zn count as bonded to O within 2.65, 2.35 and 2.5 Å, and to H within 2.45, 2.2 and 2.25, and H to O within 1.3.", "film's_making": "The film is modelled by 8 cubic, periodic and stoichiometric cells of 162 atoms, with no surface and no hydrogen of their own. A learned potential cooled each from a melt, at 30 K/ps from 1,900 to 700 K, at no pressure. Most compositions were cooled more slowly, but those like this one then tend to crystallise. r²SCAN relaxed the cells to zero pressure, though a cube keeps a shear stress of about 1 GPa, and aged them: it put a vacancy (neutral, and +2) or a proton at each O, or a hydride beside each metal atom, relaxed, undid that and relaxed again, and kept any form that was over 0.04 eV lower with no O–O or metal–metal bond. A wider search can still find lower ones. A sputtered or ALD film isn't made so, and its structure may differ.", "known_errors": "An initial-state shift can have the wrong sign beside a defect: in our first 450 or so defects, r²SCAN's hole added 0.4 to 1.0 eV at a hydroxyl, and took 0.3 to 1.0 eV from a metal with trapped electrons, 0.2 ± 0.1 from a hydride's metal and 0.1 ± 0.2 from an O beside a vacancy. Beside a charged defect that was alone, with no free carriers, the shifts would be roughly 0.2 eV higher for each positive charge and lower for each negative one, which can be 100% of them, and that isn't added. The few drawn atoms leave the zero of the shifts with a hole unsure by about 0.04 eV, or 8% of a shift of 0.5 eV. In five defects' cells, a cutoff of 600 eV or four k-points moved r²SCAN's shifts by at most 0.01 eV, or 2% of their mean size. Between gases, such shifts were within about 5% of those of PySCF with all electrons, though each metal had only two or three gases. No larger cell was tried, and no second code has repeated a film.", "lab_check": "Against hydroxyls' measured O 1s shifts in eight crystalline hydroxides and oxyhydroxides, r²SCAN's were 14% (0.16 eV) off on average, mostly too small, which passes our bar of 25%. LAK's and HSE06's were 12% off. In amorphous InGaZnO₄, ZnGa₂O₄ and ZnAl₂O₄, seven separations of O 1s from a metal's line, less the same in that metal's own oxide, were 92% (0.23 eV) off in r²SCAN, which misses that bar, though the sources themselves scatter by 0.1 to 0.3 eV. The shifts of metal–metal bonds in GaSe and InSe had the right sign and were 33% too small, but are too few for a test. No shift at a vacancy or a hydride was checked.", "series": "XPS shifts: added H atoms in amorphous In–Ga–Zn oxide (In:Ga:Zn = 1:1:2)", "cell": {"name": "cell 4, site 136", "atoms_with_no_defect": "In18 Ga18 Zn36 O90", "side_Å": 12.73, "film's_density_g/cm³": 5.67}, "charge": "−1", "hydrogen_is": "a hydroxyl", "atoms_within_4_Å_of_the_defect_or_described_below,_by_their_numbers_in_this_cell,_xyz_in_Å": "H 162: 0.00 0.00 0.00; O 161: 0.05 0.97 0.23; O 136: -0.13 -1.56 0.00; Zn 58: 1.61 2.00 -0.29; Zn 50: -1.33 2.22 -0.10; Ga 28: -2.05 -1.59 -0.06; Ga 35: 1.02 -1.88 1.49; O 106: 0.11 -0.77 2.63; In 1: 0.24 1.37 2.49; In 9: -0.05 -1.79 -2.27; O 105: 1.00 0.00 -2.74; O 75: -1.99 -1.11 -1.88; O 152: 2.99 0.73 -0.59; O 81: -3.12 -0.65 1.07; O 72: -1.62 2.26 1.96; Ga 24: 2.77 -0.13 -2.19; O 123: 1.47 2.84 1.61; O 101: 2.85 -1.61 1.52; O 124: -3.18 2.17 -0.37; O 154: -1.10 2.51 -2.82; O 117: 1.45 3.19 -1.80; Zn 62: 0.42 1.59 -3.63; Zn 37: -3.44 1.38 1.49; Zn 46: 1.98 -3.30 -2.10", "about_this_form": ["A wider search in r²SCAN has since found a lower form at this site and charge.", "Its H is bonded as at charge +1, and metals nearby trap the two further electrons. Except in Ga-rich films with no In, such forms nearly always lie over their site's form at +1 in HSE06, even with the Fermi level at the conduction edge.", "The film doesn't go back once this defect is undone, so its changes include a lasting rearrangement."], "atoms": [{"line": "O 1s of atom 161", "is": "a hydroxyl's O", "neighbours_(and_how_many_O_each_metal_has)": "Zn at 1.89 Å (4 O), Zn at 1.94 Å (4 O), In at 2.29 Å (6 O); H at 1.002 Å", "from_the_defect_Å": 1.0, "in_the_perfect_film": "Zn at 1.91 Å (4 O), Zn at 1.98 Å (4 O), In at 2.04 Å (4 O), In at 2.32 Å (6 O)", "moved_from_there_Å": 0.16, "initial-state_shift_in_r²SCAN_eV": 0.63, "of_which_the_change_from_the_perfect_film_eV": 0.17, "shift_with_the_hole_eV": {"r²SCAN": 1.17, "LAK": 1.25, "HSE06": 1.17}}, {"line": "In 3d of atom 9", "is": "a metal with a share of the trapped electrons", "neighbours": "O at 2.09, 2.12 and 2.28 Å; nearest metal Zn at 2.53 Å", "from_the_defect_Å": 2.9, "in_the_perfect_film": "O at 2.03, 2.03, 2.04 and 2.09 Å; nearest metal Zn at 3.16 Å", "moved_from_there_Å": 1.55, "s_electrons_gained_in_r²SCAN": 0.2, "initial-state_shift_in_r²SCAN_eV": 0.26, "of_which_the_change_from_the_perfect_film_eV": -0.2, "shift_with_the_hole_eV": {"r²SCAN": -0.25, "LAK": -0.28, "HSE06": -0.25}}, {"line": "Zn 2p of atom 46", "is": "a metal with a share of the trapped electrons", "neighbours": "O at 1.94, 1.99 and 1.99 Å; nearest metal In at 2.53 Å", "from_the_defect_Å": 4.38, "in_the_perfect_film": "O at 1.87, 1.91, 2.03 and 2.08 Å; nearest metal In at 3.05 Å", "moved_from_there_Å": 0.5, "s_electrons_gained_in_r²SCAN": 0.05, "initial-state_shift_in_r²SCAN_eV": 0.9, "of_which_the_change_from_the_perfect_film_eV": 0.73, "shift_with_the_hole_eV": {"r²SCAN": 0.2, "LAK": 0.14, "HSE06": 0.2}}], "other_atoms_within_4_Å": {"columns": "the atom (and its neighbours), its distance from the defect in Å, its initial-state shift in r²SCAN, and the change in that from the perfect film, in eV", "rows": ["O 136 (InGa2, was InGaZn2) 1.56 0.20 -0.60", "Zn 58 (4 O) 2.59 0.00 -0.02", "Zn 50 (4 O) 2.59 0.00 0.10", "Ga 28 (4 O) 2.59 0.35 -0.23", "Ga 35 (4 O) 2.60 0.04 -0.34", "O 106 (In2Ga) 2.74 -0.18 -0.28", "In 1 (6 O) 2.85 0.02 -0.11", "O 105 (InGaZn) 2.91 -0.22 -0.57", "O 75 (InGa2) 2.95 0.32 -0.45", "O 152 (GaZn2) 3.13 -0.55 -0.13", "O 81 (InGaZn2) 3.37 0.08 0.02", "O 72 (InGaZn2) 3.41 -0.19 -0.09", "Ga 24 (4 O) 3.53 -0.45 -0.15", "O 123 (In2Zn2) 3.58 0.01 -0.09", "O 101 (InGaZn2) 3.61 -0.02 -0.15", "O 124 (InZn3) 3.87 -0.44 -0.08", "O 154 (InGaZn) 3.93 -0.29 -0.09", "O 117 (Ga2Zn) 3.94 0.26 0.01", "Zn 62 (4 O) 3.99 -0.24 -0.16", "Zn 37 (5 O) 3.99 -0.27 -0.06"]}, "initial-state_shifts_in_r²SCAN_of_the_cell's_89_O_other_than_a_hydroxyl's": {"mean_change_from_the_perfect_film_of_the_12_within_4_Å_eV": -0.21, "greatest_eV": {"here": 0.85, "at_the_same_sites_in_the_perfect_film": 0.8}, "number_over_+0.8_eV": {"here": 1, "at_the_same_sites_in_the_perfect_film": 0}}, "rough_addition_to_the_shifts_beside_the_defect_if_it_were_alone,_with_no_background_or_free_carriers,_as_a_point_charge_in_the_film's_calculated_static_permittivity_eV": -0.23, "mean_seconds_for_one_hole_on_16_vCPUs,_with_the_last_two_starting_from_r²SCAN's_orbitals": {"the start in PBEsol": 257, "r²SCAN": 462, "LAK": 516, "HSE06": 2691}, "run_times": ["r²SCAN ground state, with core levels and field gradients, in VASP, 2 runs (162 to 163 atoms): 499 to 636 s each on 16 vCPUs (Intel Xeon).", "single points with a core hole in r²SCAN, then LAK, then HSE06, in VASP, 3 runs (163 atoms): 3,315 to 4,822 s each on 16 vCPUs (AMD EPYC, Intel Xeon).", "LAK ground state, with core levels and field gradients, in VASP (163 atoms): 580 s on 16 vCPUs (Intel Xeon).", "HSE06 ground state, with core levels and field gradients, in VASP (163 atoms): 3,532 s on 16 vCPUs (AMD EPYC)."]}